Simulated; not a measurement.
{"formula": "Tl3NbS4", "space_group": "I-43m", "property": "thermal expansion", "method": {"name": "harmonic phonons by finite displacements in r²SCAN+rVV10", "program": "Our DFT code for the forces and phonopy 4.13 for the interpolation, with our own scripts for the force constants and sums", "known_error": "In our tests of r²SCAN, 11 of 136 crystals with a measured structure had an imaginary mode, and in 7 crystals whose lowest mode was at 20i to 73i cm⁻¹, VASP's lay within 9 cm⁻¹ of it."}, "notes": ["The vibrations are calculated without spin–orbit coupling, which can shift them with such heavy atoms.", "The remaining notes are on the crystal's structure and ground state.", "The gap in r²SCAN+rVV10 is typically 20 to 30% too narrow, by our tests.", "With spin–orbit coupling a gap in r²SCAN+rVV10 is usually too narrow, so it needn't be nearer the real one than the gap without."], "caution": "Some of these results are doubtful; see the notes after them.", "structure": {"cell": {"a": 7.638}, "sites": [["Tl", "6b", 0, 0.5, 0.5], ["Nb", "2a", 0, 0, 0], ["S", "8c", 0.1726, 0.1726, 0.1726]], "relaxed_in": "r²SCAN+rVV10", "starting_structure": "a calculated one from the Materials Project"}, "values": {"mean_linear_expansion_at_300_K_1e-6_per_K": null}, "ground_state": {"method": "r²SCAN+rVV10", "program": "our DFT code", "energy_above_hull_meV_per_atom": 0, "magnetic_order": "none"}, "notes_on_the_results": {"notes": ["No expansion was calculated, since the quasi-harmonic approximation needs every phonon to be real.", "There are imaginary modes at 1 of the 8 wavevectors that were calculated. The lowest calculated mode is 6i cm⁻¹ at H. It has 95% of its kinetic energy on Tl. Tl moves furthest. So the crystal would probably distort at 0 K, unless zero-point motion prevents it. Heat can make such a structure stable, which harmonic phonons can't show."]}, "run_times": {"this_property": ["Our DFT code, r²SCAN+rVV10 single point, 5 runs (8 atoms, 4×4×4 k-mesh): 8 to 15 s each on 4 vCPUs (AMD EPYC), summing to 66 s.", "Our DFT code, r²SCAN+rVV10 single point, 45 runs: from 9 s (16 atoms, 32 k-points) to 19 s (32 atoms, 16 k-points) on 16 vCPUs (AMD EPYC), summing to 12 min.", "Our DFT code, r²SCAN DFPT permittivity and Born charges with their ground state (8 atoms, 4×4×4 k-mesh, further k-points of its own for the field's response): 48 s on 4 vCPUs (Intel Xeon Platinum 8375C).", "phonopy, phonon spectrum and thermal properties from given force constants (8 atoms): 2 s on 4 vCPUs (AMD EPYC).", "phonopy, phonon density of states from given force constants (8 atoms): 2 s on 4 vCPUs (AMD EPYC).", "Together these used 3.3 vCPU-hours."]}}